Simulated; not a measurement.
{"material": "amorphous Si₈₂H₁₃C₅ at 2.339 g/cm³", "family": "covalent amorphous films", "design": {"base": "Si", "second": "C", "second_percent": 5, "third": "H", "third_percent": 13, "fourth": null, "fourth_percent": 0, "packing": 102}, "nominal_atomic_percent": {"C": 5.0, "H": 13.0, "Si": 82.0}, "method": "One cell of this glass, which learned potentials quenched from the melt and DFT then relaxed. One cell's values scatter about the glass's. Springs hindered gas molecules from forming while it was hot, and where there is Si they also hinder any O from bonding to C or H. The density is an input. So fast a quench leaves far more dangling bonds than a real film has, and the composition may really crystallise or unmix. VASP then calculated the cells in r²SCAN+rVV10 at one k-point, without spin. A cell counts as relaxed if no force is over 0.15 eV/Å. A learned potential proposes how the ions follow a strain or a field, and directions in which it slides are pinned. That can leave one cell's modulus a fifth too high. The moduli are Voigt's averages, an upper bound. Neighbours are counted within 0.4 Å of the sum of their covalent radii but not across four-membered rings, and their means are over the atoms other than hydrogen. The mean bond length averages each kind of bond's median, and leaves out bonds to hydrogen. The formation energy is from the elements' crystals and molecules, whose runs had their own cutoff and k-meshes, with no correction. The electrons' responses are plain r²SCAN's. The spectrum is of independent electrons on a finer mesh, with the empty bands raised by HSE06's shift. The index is at 633 nm, from ε∞ in a finite field, with that spectrum's dispersion. A defect's absorption can pull a cell's index below √ε∞.", "check_against_measurements": {"summary": "Against measurements on deposited films, at their measured densities, this method's mean error, and its root-mean-square error in a change, were: Young's modulus 15% high and 31% (9 cases, and 4 with no value); index 31% high and 76% (10 cases, and 7 with no value); dielectric constant κ 4% low and 23% (13 cases, and 1 with no value). Over amorphous materials of all sorts, they were 1% high and 2% for 50 bond lengths, and 1% high and 13% for 53 coordination numbers. The index did no better than predicting no change. No formation energy or thermal conductivity was compared.", "properties": {"Young's modulus": {"bar": "missed, with an error in a change of 31%, against a bar of 22% and 143% for predicting no change", "least_change_taken_as_resolved": "37%"}, "dielectric constant κ": {"bar": "missed, with an error in a change of 23%, against a bar of 15% and 40% for predicting no change", "least_change_taken_as_resolved": "27%"}, "mean bond length": {"bar": "missed, with an error in a change of 2.7% among films, against a bar of 2% and 22% for predicting no change", "least_change_taken_as_resolved": "4%"}, "mean coordination number": {"bar": "missed, with an error in a change of 13% (15% among films), against a bar of 10% and 69% for predicting no change", "least_change_taken_as_resolved": "17%"}}, "failed": {"refractive index": "an error in a change of 76%, against a bar of 3.5% and 18% for predicting no change"}}, "doubts": ["Its gap in r²SCAN is under 0.25 eV on the spectrum's finer mesh, and defect levels often inflate such a cell's ε∞, which here is 17.6."], "atoms_in_the_cell": {"C": 6, "H": 14, "Si": 89}, "density_g_per_cm3": 2.339, "youngs_modulus_gpa": 104.781, "mean_coordination": 4.021, "mean_bond_length_angstrom": 2.301, "formation_energy_ev_per_atom": 0.254, "pressure_gpa": 2.071, "bulk_modulus_gpa": 69.428, "shear_modulus_gpa": 41.964, "electronic_dielectric_constant": 17.602, "hse06_gap_between_levels_at_gamma_ev": 0.439, "failures": [], "structure_from_the_learned_potential": {"cubic_cell_side_angstrom": 12.244, "positions_angstrom": {"C": [[4.458, 6.001, 0.172], [11.872, 10.679, 9.819], [6.931, 2.346, 0.002], [5.78, 5.229, 12.166], [6.706, 7.363, 10.169], [7.984, 4.449, 10.132]], "H": [[3.245, 5.529, 8.554], [3.597, 5.33, 0.22], [12.096, 9.302, 2.617], [4.212, 6.687, 11.603], [6.913, 6.231, 2.276], [5.425, 5.047, 9.424], [11.863, 11.731, 9.499], [1.977, 3.198, 9.574], [0.565, 10.558, 10.37], [0.111, 11.881, 7.198], [2.442, 0.849, 9.217], [1.605, 0.097, 10.776], [4.557, 3.059, 11.185], [3.912, 7.41, 9.945]], "Si": [[8.163, 10.843, 7.65], [7.291, 7.725, 4.14], [6.435, 5.5, 10.424], [5.685, 9.021, 0.937], [5.142, 0.475, 4.529], [10.733, 1.742, 3.105], [9.444, 9.834, 1.833], [10.666, 5.516, 2.428], [9.76, 8.551, 12.06], [11.436, 1.852, 9.171], [7.681, 2.648, 10.512], [8.647, 11.459, 9.901], [3.896, 3.249, 1.979], [9.144, 4.744, 0.908], [7.355, 8.02, 11.852], [7.921, 11.68, 1.716], [2.62, 4.179, 5.852], [8.483, 4.528, 4.823], [4.644, 2.32, 7.775], [4.497, 7.147, 1.681], [8.315, 5.037, 8.384], [9.62, 1.337, 10.494], [4.659, 10.38, 9.939], [2.421, 2.186, 8.585], [10.162, 1.799, 7.214], [3.893, 10.266, 12.158], [10.173, 7.264, 6.109], [6.501, 1.479, 8.886], [5.397, 3.409, 0.133], [1.752, 0.069, 3.415], [8.064, 7.348, 8.831], [3.761, 1.026, 2.747], [0.882, 11.514, 1.374], [11.397, 0.133, 6.166], [3.78, 0.647, 6.426], [1.449, 4.514, 3.842], [0.14, 5.42, 8.919], [0.342, 2.672, 0.086], [1.956, 7.558, 6.527], [10.308, 10.767, 4.893], [0.315, 1.37, 4.616], [10.008, 9.531, 6.866], [9.94, 7.173, 10.192], [1.872, 2.04, 6.311], [5.312, 8.005, 7.163], [11.655, 3.799, 10.411], [5.323, 6.386, 3.74], [9.01, 0.174, 3.714], [6.429, 11.831, 10.328], [10.432, 10.499, 11.018], [12.169, 7.579, 9.73], [1.638, 4.036, 1.532], [5.298, 4.027, 3.708], [1.159, 6.751, 3.328], [8.304, 2.625, 1.273], [1.771, 9.471, 0.658], [3.847, 10.96, 7.784], [10.855, 11.504, 0.865], [4.939, 3.889, 6.055], [7.417, 3.045, 3.442], [7.247, 6.011, 0.837], [12.014, 9.529, 8.356], [6.944, 5.008, 6.496], [7.998, 0.925, 7.137], [1.86, 9.8, 7.187], [9.306, 6.578, 4.031], [0.355, 6.115, 1.247], [11.458, 3.819, 3.942], [5.93, 10.196, 6.828], [12.109, 9.588, 4.08], [7.305, 1.238, 4.908], [5.132, 8.121, 9.472], [9.643, 4.953, 10.937], [0.047, 7.989, 12.075], [3.642, 9.347, 4.173], [0.056, 7.566, 5.181], [4.025, 0.251, 0.592], [10.493, 5.407, 7.512], [1.776, 0.788, 12.075], [1.812, 10.524, 4.923], [10.436, 1.552, 0.69], [2.054, 5.552, 7.658], [7.382, 7.306, 6.536], [10.34, 3.734, 5.941], [6.982, 9.728, 2.794], [2.654, 8.253, 2.403], [3.953, 7.404, 5.381], [5.602, 10.501, 4.509], [6.35, 0.558, 0.188]]}}, "structure_relaxed_by_dft": {"cubic_cell_side_angstrom": 12.244, "positions_angstrom": {"C": [[4.468, 6.025, 0.147], [11.824, 10.714, 9.856], [6.905, 2.346, 12.237], [5.794, 5.234, 12.174], [6.714, 7.369, 10.176], [8.009, 4.437, 10.145]], "H": [[3.253, 5.508, 8.533], [3.599, 5.353, 0.168], [12.115, 9.315, 2.599], [4.255, 6.711, 11.565], [6.999, 6.332, 2.279], [5.446, 5.036, 9.421], [11.826, 11.778, 9.551], [1.951, 3.167, 9.563], [0.504, 10.577, 10.433], [0.056, 11.85, 7.259], [2.429, 0.785, 9.191], [1.586, 0.079, 10.783], [4.523, 3.095, 11.172], [3.892, 7.412, 9.92]], "Si": [[8.165, 10.836, 7.597], [7.254, 7.616, 4.133], [6.454, 5.487, 10.431], [5.71, 9.041, 0.929], [5.116, 0.477, 4.503], [10.762, 1.78, 3.164], [9.396, 9.753, 2.064], [10.665, 5.537, 2.421], [9.839, 8.559, 12.158], [11.406, 1.908, 9.179], [7.693, 2.628, 10.515], [8.617, 11.45, 9.847], [3.89, 3.257, 1.959], [9.15, 4.693, 0.937], [7.373, 7.987, 11.872], [8.248, 12.014, 1.63], [2.636, 4.183, 5.846], [8.501, 4.509, 4.831], [4.609, 2.309, 7.805], [4.5, 7.146, 1.668], [8.354, 5.033, 8.399], [9.621, 1.31, 10.513], [4.662, 10.373, 9.941], [2.347, 2.13, 8.573], [10.13, 1.804, 7.215], [3.868, 10.255, 12.158], [10.224, 7.254, 6.104], [6.476, 1.467, 8.898], [5.379, 3.419, 0.12], [1.719, 0.039, 3.413], [8.052, 7.352, 8.814], [3.704, 1.038, 2.742], [0.751, 11.519, 1.384], [11.356, 0.102, 6.206], [3.794, 0.644, 6.417], [1.473, 4.495, 3.842], [0.147, 5.436, 8.903], [0.368, 2.698, 0.071], [1.957, 7.567, 6.524], [10.309, 10.74, 4.842], [0.303, 1.298, 4.656], [10.019, 9.523, 6.818], [9.912, 7.206, 10.193], [1.891, 2.024, 6.286], [5.295, 8.017, 7.154], [11.668, 3.848, 10.415], [5.263, 6.341, 3.743], [9.043, 0.231, 3.809], [6.426, 11.815, 10.341], [10.344, 10.497, 11.015], [12.129, 7.596, 9.698], [1.655, 4.055, 1.527], [5.282, 3.985, 3.706], [1.19, 6.727, 3.356], [8.282, 2.543, 1.274], [1.726, 9.496, 0.678], [3.872, 10.977, 7.781], [10.624, 11.532, 0.848], [4.935, 3.863, 6.066], [7.432, 3.055, 3.433], [7.274, 5.989, 0.85], [12.006, 9.579, 8.364], [6.967, 4.949, 6.521], [7.972, 0.928, 7.143], [1.865, 9.82, 7.174], [9.319, 6.575, 4.046], [0.382, 6.121, 1.259], [11.462, 3.88, 3.912], [5.947, 10.197, 6.786], [12.17, 9.611, 4.064], [7.268, 1.265, 4.921], [5.127, 8.119, 9.466], [9.649, 4.974, 10.966], [0.054, 7.947, 12.052], [3.726, 9.343, 4.136], [0.072, 7.593, 5.169], [3.99, 0.234, 0.612], [10.507, 5.379, 7.493], [1.742, 0.776, 12.083], [1.909, 10.515, 4.9], [10.479, 1.635, 0.694], [2.056, 5.561, 7.64], [7.329, 7.243, 6.533], [10.369, 3.715, 5.916], [7.094, 9.604, 2.773], [2.651, 8.248, 2.395], [3.942, 7.412, 5.371], [5.711, 10.531, 4.429], [6.33, 0.548, 0.189]]}}, "run_times": ["melt and quenches on learned NEPs in LAMMPS, and an anneal on PET-MAD-S 1.6, 6 runs (107 to 110 atoms): 2,586 to 2,745 s each on 4 vCPUs (Intel Xeon).", "r²SCAN+rVV10 relaxation in VASP, 6 runs (107 to 110 atoms): 412 to 1,382 s each on 16 vCPUs (AMD EPYC).", "r²SCAN response to a field in VASP, 3 runs (108 to 110 atoms): 2,146 to 4,926 s each on 16 vCPUs (AMD EPYC).", "r²SCAN+rVV10 force constants in VASP, 3 runs (108 to 110 atoms): 505 to 792 s each on 16 vCPUs (AMD EPYC, Intel Xeon).", "r²SCAN+rVV10 elastic constants in VASP, 6 runs (107 to 110 atoms): 598 to 3,311 s each on 16 vCPUs (AMD EPYC, Intel Xeon).", "HSE06 levels in VASP, 4 runs (107 to 110 atoms): 100 to 308 s each on 16 vCPUs (AMD EPYC).", "r²SCAN optical spectrum in VASP, 4 runs (107 to 110 atoms): 322 to 884 s each on 16 vCPUs (AMD EPYC, Intel Xeon).", "r²SCAN response to a field in VASP, with no result: 61 s on 16 vCPUs (Intel Xeon)."]}